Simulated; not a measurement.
{"formula": "Ti2GeSi3", "space_group": "Pmmn", "property": "dilute substitutional solute", "of": {"solute": "P"}, "method": {"name": "r²SCAN supercell, relaxed in a fixed cell and corrected for its strain", "program": "dft", "known_error": "In pure non-magnetic metals, plain r²SCAN missed 22 measured heats of solution by 0.13 eV on average and up to 0.5, 32 changes of volume by 0.6 Å³ and up to 3.8, with transition metals' the worst, and 18 bindings with a vacancy by 0.07 eV and up to 0.2, and all three heats at saturation were 0.3 to 0.7 eV too high; no compound was checked."}, "notes": ["One atom of P took the place of one of Ge or Si or Ti in a supercell of 96 atoms that repeats every 10.1 Å, and the atoms were relaxed in the fixed cell. Each of six unlike sites was calculated.", "No site between the atoms was calculated. Each relaxation kept its starting symmetry, so a lower form with less would have been missed. Zero-point motion and the entropy of vibrations are left out.", "An element's sites are numbered in the order in which the structure lists them."], "structure": {"origin_choice": 2, "cell": {"a": 3.553, "b": 3.582, "c": 13.816}, "sites": [["Ti", "2a", 0.25, 0.25, 0.1443], ["Ti", "2b", 0.25, 0.75, 0.3567], ["Ge", "2a", 0.25, 0.25, 0.8074], ["Si", "2a", 0.25, 0.25, 0.4999], ["Si", "2b", 0.25, 0.75, 0], ["Si", "2b", 0.25, 0.75, 0.6856]], "relaxed_in": "r²SCAN", "starting_structure": "an ordered model of a disordered alloy, made by putting other elements into a structure from the Materials Project or the Crystallography Open Database and relaxing it with the learned potential PET-OMat"}, "values": {"replaces": "Ge", "heat_of_solution_from_its_element_eV": -0.38, "chemical_potential_of_the_replaced_atom_for_that_heat_from_its_element_eV": 0.0, "heat_of_solution_at_saturation_eV": 0.7, "change_of_volume_Å3_per_solute_atom": -3.7}, "ground_state": {"method": "r²SCAN", "program": "dft", "energy_above_hull_meV_per_atom": 38, "magnetic_order": "none"}, "notes_on_the_results": {"notes": ["Its heat of solution on Ge is −0.38 eV, counted from black P (space group Cmce; measured enthalpies usually start from red P or else from white P, which lies higher), so dissolving it gives off heat. That is for the growth of the host that favours the solute most, with a chemical potential, counted from the element at 0 K, of 0.00 eV for Ge, in equilibrium with solid TiSi₂ from the Materials Project and solid TiSi from the Materials Project. It would be −0.11 eV on Si2, −0.08 eV on Si3, 0.03 eV on Si1, 2.50 eV on Ti1 and 2.73 eV on Ti2, in the growth that favours each. At saturation the heat on Ge is 0.70 eV, with chemical potentials, counted from the elements at 0 K, of −1.09 eV for P and 0.00 eV for Ge, in equilibrium with elemental Ge, solid TiSi₂ from the Materials Project and solid TiP from the Materials Project. The higher that is, the less dissolves. The host lies 38 meV per atom above its competing phases, which set the chemical potentials. Its own atoms' are on average that much higher, and one element's may be several times that, which would shift the heats.", "Relaxing moves the nearest atoms: 2 Si by 0.02 Å outwards on average; 6 Ti by 0.05 Å inwards on average. By the cell's stress and the host's bulk modulus, each atom of P would shrink the crystal by 3.7 Å³, or 25% of a mean atom's volume. No moment was put on the solute."]}, "run_times": {"this_property": ["Choice of a supercell: 3 s on 16 vCPUs (AMD EPYC).", "r²SCAN single point, 15 runs: from 12 s (12 atoms, 864 k-points) to 4.3 min (96 atoms, 108 k-points) on 16 vCPUs (AMD EPYC), summing to 32 min.", "r²SCAN relaxation in a fixed cell, 12 runs (96 atoms, 16 k-points): from 66 s (4 steps) to 99 s (8 steps) on 16 vCPUs (AMD EPYC), summing to 16 min.", "Together these used 13 vCPU-hours.", "Its runs, timed or not, include those on the perfect crystal, but not any shared ones behind its elements' energies and its competing phases."]}}